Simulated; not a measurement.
{"formula": "Te", "space_group": "P3_121", "property": "barrier to an atom's migration", "of": {"atom": "Te", "mechanism": "vacancy", "path": "the easiest"}, "method": {"name": "HSE06 in a supercell, on paths from nudged elastic bands in the learned potential PET-MAD", "program": "The DFT code, with UPET 0.3.1 and ASE 3.30 for the paths", "known_error": "In our tests on 21 barriers of charged defects in insulators, nearly all of them vacancies, HSE06 missed the measured one by 0.16 eV on average and was too low in 17, where r²SCAN missed by 0.13 eV; none of those defects was neutral."}, "notes": ["The barrier is the least energy, above the lowest form of one isolated vacancy, at which the hops that were found join into an endless path. The energy to make the vacancy, its binding to other defects, and zero-point motion are left out.", "The potential's own values and the size corrections come from structures that the learned potential PET-MAD relaxed and DFT didn't. The potential was trained on r²SCAN.", "Each energy has its own size correction, for the strain between the defect and its periodic copies, which the potential finds in a cell of 324 atoms.", "HSE06 samples the supercell's whole zone with a mesh of 4 k-points.", "Fixed settings of the search for hops, unless a run says otherwise: BFGS relaxes the defect's forms to 0.015 eV/Å or for 150 steps, whichever comes first. A band starts with 5 to 9 images between its ends, and has springs of 1 eV/Å² and the improved tangent. FIRE moves it to 0.3 eV/Å or for 25 steps, and then, with its top image climbing and looser limits for the others, to 0.04 eV/Å or for 80 steps. A band that passes a resting place is split there. A top image that hasn't settled is then moved on its own, by BFGS. A hop is given up if its ends relax to other places, if over 0.12 eV/Å is left on its top image, or if an atom jumps over 2.2 Å between images. In a larger cell BFGS relaxes each form and saddle to 0.01 eV/Å or for 110 steps, with a saddle kept from moving along its band. Any band still running 120 minutes into the search is stopped, and so is any relaxation at 180 minutes.", "Fixed settings of DFT's correction of a hop: it takes up to 10 quasi-Newton steps, which start from the potential's force constants and move no atom over 0.2 Å. They end once the next is predicted to change the energy by under 0.02 eV, or 0.06 after the last that is allowed, and that change is added. A saddle whose first forces reach 0.15 eV/Å (rms) is also tested by a step off it, if any step is left. HSE06 takes its own such steps after the semilocal functional's, from that one's geometry and force constants wherever it has settled the cell.", "The values leave out spin–orbit coupling.", "The remaining notes are on the crystal's structure and ground state.", "The ground state's two gaps alone don't show whether spin–orbit coupling has inverted the bands.", "With spin–orbit coupling a gap in r²SCAN+rVV10 is usually too narrow, unless the bands are inverted, so it needn't be nearer the real one than the gap without."], "caution": "Some of these results are doubtful; see the notes after them.", "structure": {"cell": {"a": 4.466, "c": 5.949}, "sites": [["Te", "3a", 0.2649, 0, "1/3"]], "relaxed_in": "r²SCAN+rVV10", "starting_structure": "a measured one from the Crystallography Open Database"}, "values": {"barrier_eV": 0.31, "path_crosses_the_crystal": "along c", "hops_calculated_in_DFT": [{"between": "two Te sites", "length_Å": 2.85, "saddle_above_the_lowest_form_eV": 0.31}], "neighbours_of_the_moving_atom": {"at_the_limiting_saddle": "4 Te at 3.00 to 3.37 Å", "nearest_other_atom_there": "Te at 4.03 Å", "nearest_Te_there_had_they_not_moved": "3.25 to 3.51 Å", "nearest_Te_when_it_is_on_its_lattice_site": "2 at 2.85 Å"}, "size_correction_in_the_barrier_eV": 0.03, "by_the_learned_potential_alone": {"barrier_eV": 0.19, "energies_along_the_limiting_hop_without_size_correction_eV": [0.0, 0.05, 0.12, 0.17, 0.15, 0.06, 0.01], "limiting_hop_bows_by_Å": 0.5}}, "ground_state": {"method": "r²SCAN+rVV10", "program": "dft", "energy_above_hull_meV_per_atom": 0, "magnetic_order": "none"}, "notes_on_the_results": {"notes": ["The supercell has 54 atoms and repeats every 13.4 Å, with the crystal's lattice held. The supercell is neutral, but its vacancy may pass charge to the crystal's bands, and a real one may be charged. The lattice is r²SCAN+rVV10's, and HSE06's own could give another barrier. Nothing is added to HSE06 for the dispersion forces that the ground state's method has.", "For comparison, r²SCAN+rVV10 by the DFT code puts the limiting saddle 0.23 eV above the same form of the vacancy, with the same correction for the cell's size, where HSE06 has 0.31.", "With the vacancy at rest the supercell has an empty level that doesn't lie clearly above the crystal's valence band, so the vacancy itself may be charged. A band's carriers are described poorly by so few k-points, which can shift the barrier.", "The supercell's net moment is 0.5 μB with the vacancy at rest, and 1.0 at the saddle. Each was started from one pattern of spins, and other states of the spins or orbitals, which weren't searched, could shift the barrier.", "On the vacancy as r²SCAN+rVV10 had relaxed it, HSE06 found forces of 0.20 eV/Å (rms), and took 1 step, which moved atoms by up to 0.09 Å. On the saddle as r²SCAN+rVV10 had relaxed it, HSE06 found forces of 0.13 eV/Å (rms), and took 1 step, which moved atoms by up to 0.09 Å.", "HSE06's barrier was sought only for the easiest path. In the semilocal functional, the easiest path takes 0.23 eV, and joining hops into one network in all three directions takes 0.76 eV without a size correction, by a calculation that rests partly on structures which only the potential relaxed.", "For such a defect a potential can be much farther from DFT than for a simple ion in a salt. To the potential this lattice is squeezed, with a mean pressure of 1.2 GPa, which can shift its own values.", "In the supercell the potential has 0.17 eV for the saddle that limits its own easiest path, and on the same structures, with no atom moved, a second potential, PET-OMat, has 0.14 eV.", "The search follows a limited number of forms and hops, and can miss a lower path. Of 6 candidate hops, 2 were followed to a saddle.", "The remaining notes are on the crystal's structure and ground state.", "Learned potentials relaxed some other structures of this formula and put them higher, and DFT didn't calculate them, so one may still be lower.", "In r²SCAN+rVV10, a gap as narrow as this crystal's is often half the real one, or less."]}, "run_times": {"this_property": ["HSE06 single point (3 atoms, 100 k-points): 6 s on 16 vCPUs (AMD EPYC).", "r²SCAN+rVV10 single point (3 atoms, 100 k-points): 7 s on 4 vCPUs (Intel Xeon).", "r²SCAN+rVV10 single point, 6 runs (53 atoms, 4 k-points, spin-polarised): 23 to 63 s each on 16 vCPUs (AMD EPYC), summing to 3.5 min.", "The learned potential PET-MAD, relaxations and nudged elastic bands for a vacancy's hops (53 atoms, at least 2 paths, minima and saddles relaxed again with 323 atoms): 69 s on 16 vCPUs (Intel Xeon).", "The learned potential PET-MAD, finite-difference Hessian to precondition DFT's steps, 2 runs (53 atoms): 29 to 30 s each on 4 vCPUs (AMD EPYC).", "HSE06 single point, 4 runs (53 atoms, 4 k-points, spin-polarised): 40 min to 1.7 h each on 32 vCPUs (AMD EPYC), summing to 4.8 h.", "Together these used 155 vCPU-hours."]}}